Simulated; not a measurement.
{"series": "Crystals of Cu with 2 ligands bound by 2 S", "what_changes": "the ligands, or the crystal's form", "about": "These values are gathered from the members' own records, and the series may have further members that aren't given here. A pair of members is compared in the methods that have both. The methods disagree on it if two put it in opposite orders, each by more than any stated margin, and it's otherwise too close to tell if one is within that margin. Signs are counted likewise. A percentage is null where the mean size is within the margin. Agreement between methods doesn't show that they're right.", "quantities": [{"quantity": "the static energy of sublimation, in kJ/mol", "methods_and_checks": ["Plane-wave PAW DFT in VASP 6.6.1, at 520 eV, without spin–orbit coupling. rev-vdW-DF2 relaxed the crystal, with its cell and in its starting symmetry unless a mode at Γ proved clearly unstable, and the free molecule. r²SCAN-D4, r²SCAN+rVV10 and, in all but the dearest crystals, PBE0-D4 are single points on those structures. The compound is taken to stay this crystal and to evaporate whole: melting, other crystal forms, the loss of a ligand and decomposition weren't calculated, so a value doesn't show that it can be sublimed. In a check against measurements, rev-vdW-DF2 met our marks for enthalpies and temperatures, but missed our mark for changes between like compounds. They're mostly halides, carbonyls, cyclopentadienyls and β-diketonates, with no amide or alkoxide. Some vibrations, single points and gases' shapes were redone after its first scores. On 69 measured crystals the enthalpy's mean error was 13% in rev-vdW-DF2, 13% in r²SCAN-D4, 19% in r²SCAN+rVV10 and 11% in PBE0-D4, with biases of +8%, +3%, +17% and +3%. Part of that is the measurements', as two of one compound differ by 13% on average, in the 39 that have several. In rev-vdW-DF2 the change between 92 like pairs was off by 14 kJ/mol (81% of its mean size), with the right sign in 40 of the 53 changes of 10 kJ/mol or more. On 29, the kelvins at which a measured pressure is reached were off by 8%, 12%, 8% and 12%, in that order of methods, and the pressures by a mean 1.0, 1.6, 1.0 and 1.7 powers of ten. For the 16 metal-organics, hypothetical packings included, log10 of the calculated pressure over the measured one averaged +1.2, +1.9, +0.1 and +2.4, and 9 M(acac)3's entropies of sublimation were 12 to 20% too high, which r²SCAN+rVV10's high enthalpies offset. Hypothetical packings were off by 24% in 25 enthalpies and 15% in 6 temperatures, in rev-vdW-DF2. The worst temperature, ZrBr4's, was off by -44%."], "members": [{"member": "Cu(S2CNMe2)2 (S2CNMe2 is CN(C)C(=S)[S-]) in C2/c, COD 2221156", "note": "Free Cu(S2CNMe2)2 has 1 mode under 15 cm⁻¹ in size. Unless it's only a group's turning, such a mode swings too far in the harmonic model, and each may overstate the pressure two to four times.", "rev-vdW-DF2": 155.5, "r²SCAN-D4": 147.2, "r²SCAN+rVV10": 159.5, "PBE0-D4": 151.6}, {"member": "Cu(C7H12NS2)2 (C7H12NS2 is S=C([S-])N1CCCCCC1) in P2_1/c, COD 7063311", "rev-vdW-DF2": 191.2, "r²SCAN-D4": 172.5, "r²SCAN+rVV10": 193.8, "PBE0-D4": 169.9}], "agreement": {"margin": 2.0, "all methods": {"on_each_member's_sign": {"agree": 2, "disagree": 0}, "on_each_pair's_order": {"agree": 1, "disagree": 0}}, "r²SCAN-D4 against rev-vdW-DF2": {"on_each_member's_sign": {"agree": 2, "disagree": 0}, "on_each_pair's_order": {"agree": 1, "disagree": 0}, "mean_difference": -13.5, "mean_absolute_difference_as_percent_of_the_mean_size": 7.8, "mean_absolute_difference_in_changes_between_members_as_percent_of_their_mean_size": 29.1}, "r²SCAN+rVV10 against rev-vdW-DF2": {"on_each_member's_sign": {"agree": 2, "disagree": 0}, "on_each_pair's_order": {"agree": 1, "disagree": 0}, "mean_difference": 3.3, "mean_absolute_difference_as_percent_of_the_mean_size": 1.9, "mean_absolute_difference_in_changes_between_members_as_percent_of_their_mean_size": 3.9}, "PBE0-D4 against rev-vdW-DF2": {"on_each_member's_sign": {"agree": 2, "disagree": 0}, "on_each_pair's_order": {"agree": 1, "disagree": 0}, "mean_difference": -12.6, "mean_absolute_difference_as_percent_of_the_mean_size": 7.3, "mean_absolute_difference_in_changes_between_members_as_percent_of_their_mean_size": 48.7}}}]}